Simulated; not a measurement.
{"formula": "LaPd5P2", "space_group": "Immm", "property": "plasma frequency and Fermi velocity", "method": {"name": "r²SCAN", "program": "The DFT code and BoltzTraP2 26.3.1", "known_error": "In our tests on 28 metals, its plasma frequencies missed the measured ones by 13% in the median and were mostly too high, most of all in the magnets Fe and FeSn, at 1.7 and 2.6 times the measured."}, "notes": ["BoltzTraP2 interpolated the bands from 1719 irreducible k-points. The sums over the Fermi surface are at 300 K, without spin–orbit coupling. The plasma frequency is Drude's, unscreened. All electrons are taken to have one mean free path λ, which isn't calculated. Correlations that make electrons heavier are left out."], "values": {"plasma_frequency_eV": 3.09, "rms_fermi_velocity_1e5_m_per_s": 3.65, "resistivity_times_mean_free_path_1e-16_ohm_m2": 20.0, "lowest_plasma_frequency_eV": 2.98, "highest_plasma_frequency_eV": 3.21, "resistivity_times_mean_free_path_along_best_axis_1e-16_ohm_m2": 18.0, "resistivity_times_mean_free_path_along_worst_axis_1e-16_ohm_m2": 23.6}, "structure": {"cell": {"a": 4.143, "b": 6.957, "c": 9.393}, "sites": [["La", "2a", 0, 0, 0], ["Pd", "2d", 0.5, 0, 0.5], ["Pd", "8l", 0, 0.197, 0.3447], ["P", "4j", 0.5, 0, 0.2537]], "relaxed_in": "r²SCAN", "starting_structure": "a calculated one from the Alexandria database"}, "ground_state": {"method": "r²SCAN", "program": "dft", "energy_above_hull_meV_per_atom": 38, "magnetic_order": "none"}, "notes_on_the_results": {"notes": ["The plasma frequency is 3.21 eV along b, 3.07 along a and 2.98 along c, with a root mean square of 3.09. On their own k-mesh, these sums have 0.47 states per eV and atom at the Fermi level.", "The resistivity times λ is 18.0 × 10⁻¹⁶ Ω m² along b, 19.3 along a and 23.6 along c, with a harmonic mean of 20.0."]}, "run_times": {"this_property": ["r²SCAN single point with band energies (8 atoms, 360 k-points, bands at 102 k-points): 18 s on 4 vCPUs (AMD EPYC).", "r²SCAN single point with band energies, 7 runs (8 atoms, 360 k-points): from 9 s (bands at 320 k-points) to 19 s (bands at 244 k-points) on 16 vCPUs, summing to 98 s.", "BoltzTraP2, band interpolation and Boltzmann transport, 4 runs (8 atoms, 5 bands): from 3 s (102 irreducible k-points) to 16 s (1,719 irreducible k-points) on 4 vCPUs (Intel Xeon), summing to 27 s.", "Together these used 29 vCPU-minutes."]}}